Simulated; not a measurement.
{"formula": "RbNa2NbBr8", "space_group": "P-1", "property": "relaxed structure and formation energy", "method": {"name": "r²SCAN+rVV10", "program": "dft"}, "notes": ["A learned potential took the relaxation's first steps, and DFT finished it. No distortion of lower symmetry was looked for, except any that an order of spins or orbitals brings, so the crystal may be unstable against one.", "The hull is built from a list of measured and predicted phases of these elements, in the same method. Most of those were relaxed by a learned potential and then loosely by DFT, which in a few left the potential's cell as it was.", "In our tests the cohesive energies of 22 transition metals missed by 0.4 eV per atom on average, and a compound carries its elements' errors in proportion.", "A label such as Br1 counts that element's sites, in the structure's order.", "The formation energy is relative to bcc Rb, bcc Na, bcc Nb and solid Br₂.", "Our list of phases has no other structure of this formula, so none was compared."], "caution": "Some of these results are doubtful; see the notes after them.", "structure": {"cell": {"a": 6.11, "b": 7.64, "c": 9.992, "alpha": 64.47, "beta": 78.36, "gamma": 83.18}, "sites": [["Rb", "1a", 0, 0, 0], ["Na", "2i", 0.4531, 0.4532, 0.1984], ["Nb", "1g", 0, 0.5, 0.5], ["Br", "2i", 0.099, 0.489, 0.7425], ["Br", "2i", 0.2491, 0.2032, 0.5187], ["Br", "2i", 0.3104, 0.7221, 0.3441], ["Br", "2i", 0.4756, 0.2042, 0.0659]], "relaxed_in": "r²SCAN+rVV10", "before_relaxation": {"source": "a calculated one from the Alexandria database", "space_group": "P-1", "cell": {"a": 6.145, "b": 7.957, "c": 10.648, "alpha": 68.74, "beta": 77.97, "gamma": 87.11}, "sites": [["Rb", "1a", 0, 0, 0], ["Na", "2i", 0.4301, 0.4688, 0.185], ["Nb", "1g", 0, 0.5, 0.5], ["Br", "2i", 0.1225, 0.4887, 0.722], ["Br", "2i", 0.257, 0.2444, 0.4833], ["Br", "2i", 0.3005, 0.7325, 0.3508], ["Br", "2i", 0.4866, 0.2175, 0.0533]]}}, "values": {"formation_energy_eV_per_atom": -1.352, "energy_above_hull_meV_per_atom": 110, "cohesive_energy_eV_per_atom": 3.16, "band_gap_eV": 1.01, "gap_is_direct": true, "least_direct_gap_eV": 1.01, "density_g_per_cm3": 3.48, "volume_Å3_per_atom": 34.33, "magnetic_order": "none", "dimensions_of_bonding": 3, "is_polar": false, "nearest_neighbours_Å": {"Nb–Br": 2.49, "Na–Br": 2.72, "Rb–Br": 3.46}, "neighbours": {"Rb": "8 Br at 3.46 to 3.91 Å [2 more Br at 4.36 Å]", "Na": "6 Br at 2.72 to 3.31 Å [NaBr₆ octahedron, uneven bonds, angles 68 to 114°]", "Nb": "6 Br (2 at 2.49, 2 at 2.53 and 2 at 2.58 Å) [NbBr₆ octahedron]", "Br1": "1 Nb at 2.58 Å, 2 Na at 3.03 and 3.31 Å and 1 Rb at 3.54 Å", "Br2": "1 Nb at 2.53 Å and 1 Na at 3.02 Å", "Br3": "1 Nb at 2.49 Å, 1 Na at 2.96 Å and 1 Rb at 3.91 Å", "Br4": "2 Na at 2.72 and 2.80 Å (83° apart) and 2 Rb at 3.46 and 3.75 Å"}, "shortest_distances_of_other_pairs_Å": {"Na–Na": 3.65, "Na–Nb": 3.77}, "lowest_mixture_of_other_formulas": [{"formula": "RbNbBr6", "space_group": "C2/c", "share_of_atoms": 0.667, "formation_energy_eV_per_atom": -1.293, "structure_is_by_analogy": true}, {"formula": "NaBr", "space_group": "Fm-3m", "share_of_atoms": 0.333, "formation_energy_eV_per_atom": -1.8, "structure_is_from": "the Materials Project"}], "energy_above_that_mixture_meV_per_atom": 110}, "notes_on_the_results": {"notes": ["Through its 6 Br, Na shares a face with 1 Nb, an edge with 1 Na, and corners with 2 Na (Na–Br–Na 148°) and 1 Nb. Through its 6 Br, Nb shares faces with 2 Na, and corners with 2 Na. That count leaves out Rb.", "No moments survive from a start with parallel spins.", "The band gap is direct, at Γ. The conduction bands are as low at the zone-boundary point k = (0.5, 0, 0), to within 0.01 eV. Here k is in the reciprocal axes of the conventional cell.", "At its size, the gap in r²SCAN+rVV10 is typically 20 to 40% too narrow, by our tests, and can be under half the real one."], "on_the_method": {"known_error": "On compounds with a large volume per atom in our tests, it missed measured formation enthalpies by 0.06 eV per atom and volumes by 1.7% on average. Its competing phases and elements may have used any of our builds. Put on one zero, their energies agreed within 0.13 meV per atom in nine of ten, but about one magnetic run in fifty ended in another state."}}, "run_times": {"relaxation_and_ground_state": ["The learned potential PET-MAD, first guess at the structure, which DFT may not use (12 atoms): 11 s on 4 vCPUs (AMD EPYC).", "r²SCAN+rVV10 single point, 2 runs (12 atoms): 4 s (24 k-points, spin-polarised) and 6 s (112 k-points) on 16 vCPUs (AMD EPYC).", "r²SCAN+rVV10 relaxation, 2 runs (12 atoms): 7 s (30 k-points, 6 steps) and 13 s (24 k-points, 12 steps) on 16 vCPUs (AMD EPYC).", "r²SCAN+rVV10 single point with band energies, 2 runs (12 atoms, 30 k-points): 6 s (bands at 113 k-points) and 6 s (bands at 66 k-points) on 16 vCPUs (AMD EPYC).", "Together these used 12 vCPU-minutes."]}}